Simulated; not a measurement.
{"material": "amorphous Si₀.₇Ta₀.₃O₁.₈₄N₀.₂ on 4H-SiC", "family": "amorphous insulators on GaN and silicon carbide", "design": {"channel": "4H-SiC", "host": "Si", "guest": "Ta", "share": 0.3, "nitrogen": 0.1}, "what": "one periodic stack of amorphous Si₀.₇Ta₀.₃O₁.₈₄N₀.₂ and 4H-SiC(0001), with two interfaces", "formula": "Ta10C120H24N8O73Si144", "method": "Quenched from the melt with the learned potential PET-MAD, and partly relaxed in r²SCAN with the channel's inner planes held. The barriers use this stack's line-up, HSE06 edges for the channel, and dielectric-dependent PBE0 edges for the vibrating glass. The channel is two mirrored halves, whose backs are capped with hydrogen and face each other across a gap.", "check_against_measurements": {"summary": "Barriers for holes were compared with 18 photoemission values from three groups, mostly of simple oxides on GaN. A change of insulator within one group's values was 0.63 eV off, against 1.03 eV for predicting no change, but among the metal oxides alone it was hardly better than predicting no change. Barriers for electrons failed the same check (1.6 eV off, no better than no change), and oxynitrides, the interface's own dipole and the other properties are unchecked.", "properties": {"barrier for holes": {"bar": "missed, with an error in a change of 0.63 eV, where 0.5 was allowed and predicting no change gives 1.03", "least_change_taken_as_resolved": "0.65 eV"}}, "failed": {"barrier for electrons": "an error in a change of 1.63 eV, against a bar of 0.50 and 1.60 for predicting no change"}}, "known_limit": "Against 12 measured cases on GaN and SiC, ten of this method's conduction edges were within about 0.8 eV, as often high as low. MgO's was about 3 eV too low, and that of an oxide of Al and Ti 1.5 eV too high. So a change in the barrier for electrons between insulators was no better than predicting none.", "caveats": ["By our own rule, a cell is partly crystallised if its cations' strongest Bragg peak is over half a perfect crystal's. Glassy ones have 0.15 to 0.4 of it, and some lie between.", "The hybrid's gaps of these glasses can miss those of real films by about 2 eV either way. Silica's is 9.9 eV against a measured 8.9 (Afanas'ev and Stesmans, 2000), and MgO's barriers on GaN are 2.3 eV for holes and 0.1 for electrons, against a measured 1.2 and 2.8 (Supardan and colleagues, 2019)."], "against_photoemission": "This very pair wasn't compared. In the check's SiO₂ on 4H-SiC, the insulator's conduction edge over the channel's valence edge is 0.13 eV above one group's measured value, and the barrier for holes is 0.88 eV above one group's measured value. Nitrogen moves the valence edge, and this design may miss by another amount.", "quench_ps": 13.8, "partly_crystallised": false, "strongest_bragg_peak_of_the_cations": 0.321, "barriers_ev": {"electrons": 1.47, "holes": 1.963}, "r2scan_gap_at_one_k_point_ev": 2.368, "largest_force_left_ev_angstrom": 0.147, "structure_from_learned_potential": {"lattice_angstrom": [[9.228, 5.328, 0.0], [-9.228, 5.328, 0.0], [0.0, 0.0, 45.15]], "sites_fractional": [["Si", 0.0079, 0.5079, 0.6082], ["Si", 0.1659, 0.8374, 0.6048], ["Si", 0.9973, 0.9981, 0.6036], ["Si", 0.1657, 0.3361, 0.6068], ["Si", 0.3318, 0.666, 0.6064], ["Si", 0.3346, 0.1703, 0.6053], ["Si", 0.5095, 0.506, 0.6106], ["Si", 0.6631, 0.8405, 0.6104], ["Si", 0.4895, 0.9985, 0.6074], ["Si", 0.6714, 0.3329, 0.608], ["Si", 0.8349, 0.6701, 0.6054], ["Si", 0.8382, 0.1673, 0.6063], ["C", 0.169, 0.671, 0.5923], ["C", 0.332, 0.0034, 0.5911], ["C", 0.1661, 0.1694, 0.5928], ["C", 0.3378, 0.5, 0.5945], ["C", 0.4979, 0.8356, 0.5941], ["C", 0.5052, 0.3384, 0.5945], ["C", 0.6673, 0.6736, 0.5948], ["C", 0.8299, 0.999, 0.5926], ["C", 0.6654, 0.163, 0.5945], ["C", 0.836, 0.5018, 0.5939], ["C", 0.9994, 0.833, 0.5904], ["C", 0.0008, 0.3377, 0.5928], ["Si", 0.1668, 0.6671, 0.5509], ["Si", 0.3333, 0.0003, 0.5503], ["Si", 0.1666, 0.1674, 0.5509], ["Si", 0.3347, 0.4997, 0.5519], ["Si", 0.5, 0.834, 0.5517], ["Si", 0.5014, 0.3351, 0.5519], ["Si", 0.6662, 0.6683, 0.5521], ["Si", 0.8315, 0.9989, 0.551], ["Si", 0.6661, 0.1657, 0.5518], ["Si", 0.8339, 0.5001, 0.5516], ["Si", 0.9998, 0.8328, 0.5499], ["Si", 0.0, 0.3344, 0.5512], ["C", 0.1667, 0.5, 0.5374], ["C", 0.3333, 0.8333, 0.5374], ["C", 0.1667, 1.0, 0.5374], ["C", 0.3333, 0.3333, 0.5374], ["C", 0.5, 0.6667, 0.5374], ["C", 0.5, 0.1667, 0.5374], ["C", 0.6667, 0.5, 0.5374], ["C", 0.8333, 0.8333, 0.5374], ["C", 0.6667, 1.0, 0.5374], ["C", 0.8333, 0.3333, 0.5374], ["C", 0.0, 0.6667, 0.5374], ["C", 0.0, 0.1667, 0.5374], ["Si", 0.1667, 0.5, 0.4954], ["Si", 0.3333, 0.8333, 0.4954], ["Si", 0.1667, 1.0, 0.4954], ["Si", 0.3333, 0.3333, 0.4954], ["Si", 0.5, 0.6667, 0.4954], ["Si", 0.5, 0.1667, 0.4954], ["Si", 0.6667, 0.5, 0.4954], ["Si", 0.8333, 0.8333, 0.4954], ["Si", 0.6667, 1.0, 0.4954], ["Si", 0.8333, 0.3333, 0.4954], ["Si", 0.0, 0.6667, 0.4954], ["Si", 0.0, 0.1667, 0.4954], ["C", 0.1667, 0.6667, 0.4815], ["C", 0.3333, 0.0, 0.4815], ["C", 0.1667, 0.1667, 0.4815], ["C", 0.3333, 0.5, 0.4815], ["C", 0.5, 0.8333, 0.4815], ["C", 0.5, 0.3333, 0.4815], ["C", 0.6667, 0.6667, 0.4815], ["C", 0.8333, 0.0, 0.4815], ["C", 0.6667, 0.1667, 0.4815], ["C", 0.8333, 0.5, 0.4815], ["C", 0.0, 0.8333, 0.4815], ["C", 0.0, 0.3333, 0.4815], ["Si", 0.1667, 0.6667, 0.4397], ["Si", 0.3333, 0.0, 0.4397], ["Si", 0.1667, 0.1667, 0.4397], ["Si", 0.3333, 0.5, 0.4397], ["Si", 0.5, 0.8333, 0.4397], ["Si", 0.5, 0.3333, 0.4397], ["Si", 0.6667, 0.6667, 0.4397], ["Si", 0.8333, 0.0, 0.4397], ["Si", 0.6667, 0.1667, 0.4397], ["Si", 0.8333, 0.5, 0.4397], ["Si", 0.0, 0.8333, 0.4397], ["Si", 0.0, 0.3333, 0.4397], ["C", 1.0, 0.5, 0.4258], ["C", 0.1667, 0.8333, 0.4258], ["C", 0.0, 0.0, 0.4258], ["C", 0.1667, 0.3333, 0.4258], ["C", 0.3333, 0.6667, 0.4258], ["C", 0.3333, 0.1667, 0.4258], ["C", 0.5, 0.5, 0.4258], ["C", 0.6667, 0.8333, 0.4258], ["C", 0.5, 1.0, 0.4258], ["C", 0.6667, 0.3333, 0.4258], ["C", 0.8333, 0.6667, 0.4258], ["C", 0.8333, 0.1667, 0.4258], ["Si", 1.0, 0.5, 0.3839], ["Si", 0.1667, 0.8333, 0.3839], ["Si", 0.0, 0.0, 0.3839], ["Si", 0.1667, 0.3333, 0.3839], ["Si", 0.3333, 0.6667, 0.3839], ["Si", 0.3333, 0.1667, 0.3839], ["Si", 0.5, 0.5, 0.3839], ["Si", 0.6667, 0.8333, 0.3839], ["Si", 0.5, 1.0, 0.3839], ["Si", 0.6667, 0.3333, 0.3839], ["Si", 0.8333, 0.6667, 0.3839], ["Si", 0.8333, 0.1667, 0.3839], ["C", 0.1667, 0.6667, 0.3699], ["C", 0.3333, 0.0, 0.3699], ["C", 0.1667, 0.1667, 0.3699], ["C", 0.3333, 0.5, 0.3699], ["C", 0.5, 0.8333, 0.3699], ["C", 0.5, 0.3333, 0.3699], ["C", 0.6667, 0.6667, 0.3699], ["C", 0.8333, 0.0, 0.3699], ["C", 0.6667, 0.1667, 0.3699], ["C", 0.8333, 0.5, 0.3699], ["C", 0.0, 0.8333, 0.3699], ["C", 0.0, 0.3333, 0.3699], ["H", 0.1667, 0.6667, 0.3462], ["H", 0.3333, 0.0, 0.3462], ["H", 0.1667, 0.1667, 0.3462], ["H", 0.3333, 0.5, 0.3462], ["H", 0.5, 0.8333, 0.3462], ["H", 0.5, 0.3333, 0.3462], ["H", 0.6667, 0.6667, 0.3462], ["H", 0.8333, 0.0, 0.3462], ["H", 0.6667, 0.1667, 0.3462], ["H", 0.8333, 0.5, 0.3462], ["H", 0.0, 0.8333, 0.3462], ["H", 0.0, 0.3333, 0.3462], ["Si", 0.0028, 0.5066, 0.0023], ["Si", 0.1634, 0.8337, 0.0003], ["Si", 0.9946, 0.0074, 0.9966], ["Si", 0.1612, 0.3343, 0.9993], ["Si", 0.3341, 0.6695, 0.9983], ["Si", 0.3268, 0.1697, 0.0018], ["Si", 0.4956, 0.5036, 0.0023], ["Si", 0.6693, 0.8423, 0.9981], ["Si", 0.4924, 0.0043, 0.9983], ["Si", 0.6618, 0.3382, 0.9995], ["Si", 0.827, 0.6676, 0.9991], ["Si", 0.8301, 0.1752, 0.0019], ["C", 0.1667, 0.6712, 0.0149], ["C", 0.3277, 0.0018, 0.014], ["C", 0.1602, 0.1682, 0.0138], ["C", 0.3285, 0.5009, 0.0138], ["C", 0.5009, 0.8397, 0.012], ["C", 0.4963, 0.3349, 0.0148], ["C", 0.6653, 0.673, 0.014], ["C", 0.8322, 0.0067, 0.0134], ["C", 0.6598, 0.1698, 0.0131], ["C", 0.8321, 0.5031, 0.0133], ["C", 0.9954, 0.8371, 0.0112], ["C", 0.9993, 0.3393, 0.0152], ["Si", 0.1669, 0.6674, 0.0561], ["Si", 0.3325, 0.9998, 0.0558], ["Si", 0.1649, 0.1666, 0.0556], ["Si", 0.3321, 0.5, 0.0556], ["Si", 0.5006, 0.8346, 0.0547], ["Si", 0.4994, 0.3332, 0.0562], ["Si", 0.6668, 0.6686, 0.0557], ["Si", 0.8334, 0.0008, 0.0554], ["Si", 0.6648, 0.1668, 0.0555], ["Si", 0.8331, 0.5005, 0.0557], ["Si", 0.999, 0.8343, 0.0548], ["Si", 0.0007, 0.3346, 0.0564], ["C", 0.1667, 0.5, 0.0696], ["C", 0.3333, 0.8333, 0.0696], ["C", 0.1667, 1.0, 0.0696], ["C", 0.3333, 0.3333, 0.0696], ["C", 0.5, 0.6667, 0.0696], ["C", 0.5, 0.1667, 0.0696], ["C", 0.6667, 0.5, 0.0696], ["C", 0.8333, 0.8333, 0.0696], ["C", 0.6667, 1.0, 0.0696], ["C", 0.8333, 0.3333, 0.0696], ["C", 0.0, 0.6667, 0.0696], ["C", 0.0, 0.1667, 0.0696], ["Si", 0.1667, 0.5, 0.1115], ["Si", 0.3333, 0.8333, 0.1115], ["Si", 0.1667, 1.0, 0.1115], ["Si", 0.3333, 0.3333, 0.1115], ["Si", 0.5, 0.6667, 0.1115], ["Si", 0.5, 0.1667, 0.1115], ["Si", 0.6667, 0.5, 0.1115], ["Si", 0.8333, 0.8333, 0.1115], ["Si", 0.6667, 1.0, 0.1115], ["Si", 0.8333, 0.3333, 0.1115], ["Si", 0.0, 0.6667, 0.1115], ["Si", 0.0, 0.1667, 0.1115], ["C", 0.1667, 0.6667, 0.1255], ["C", 0.3333, 0.0, 0.1255], ["C", 0.1667, 0.1667, 0.1255], ["C", 0.3333, 0.5, 0.1255], ["C", 0.5, 0.8333, 0.1255], ["C", 0.5, 0.3333, 0.1255], ["C", 0.6667, 0.6667, 0.1255], ["C", 0.8333, 0.0, 0.1255], ["C", 0.6667, 0.1667, 0.1255], ["C", 0.8333, 0.5, 0.1255], ["C", 0.0, 0.8333, 0.1255], ["C", 0.0, 0.3333, 0.1255], ["Si", 0.1667, 0.6667, 0.1673], ["Si", 0.3333, 0.0, 0.1673], ["Si", 0.1667, 0.1667, 0.1673], ["Si", 0.3333, 0.5, 0.1673], ["Si", 0.5, 0.8333, 0.1673], ["Si", 0.5, 0.3333, 0.1673], ["Si", 0.6667, 0.6667, 0.1673], ["Si", 0.8333, 0.0, 0.1673], ["Si", 0.6667, 0.1667, 0.1673], ["Si", 0.8333, 0.5, 0.1673], ["Si", 0.0, 0.8333, 0.1673], ["Si", 0.0, 0.3333, 0.1673], ["C", 1.0, 0.5, 0.1811], ["C", 0.1667, 0.8333, 0.1811], ["C", 0.0, 0.0, 0.1811], ["C", 0.1667, 0.3333, 0.1811], ["C", 0.3333, 0.6667, 0.1811], ["C", 0.3333, 0.1667, 0.1811], ["C", 0.5, 0.5, 0.1811], ["C", 0.6667, 0.8333, 0.1811], ["C", 0.5, 1.0, 0.1811], ["C", 0.6667, 0.3333, 0.1811], ["C", 0.8333, 0.6667, 0.1811], ["C", 0.8333, 0.1667, 0.1811], ["Si", 1.0, 0.5, 0.2231], ["Si", 0.1667, 0.8333, 0.2231], ["Si", 0.0, 0.0, 0.2231], ["Si", 0.1667, 0.3333, 0.2231], ["Si", 0.3333, 0.6667, 0.2231], ["Si", 0.3333, 0.1667, 0.2231], ["Si", 0.5, 0.5, 0.2231], ["Si", 0.6667, 0.8333, 0.2231], ["Si", 0.5, 1.0, 0.2231], ["Si", 0.6667, 0.3333, 0.2231], ["Si", 0.8333, 0.6667, 0.2231], ["Si", 0.8333, 0.1667, 0.2231], ["C", 0.1667, 0.6667, 0.237], ["C", 0.3333, 0.0, 0.237], ["C", 0.1667, 0.1667, 0.237], ["C", 0.3333, 0.5, 0.237], ["C", 0.5, 0.8333, 0.237], ["C", 0.5, 0.3333, 0.237], ["C", 0.6667, 0.6667, 0.237], ["C", 0.8333, 0.0, 0.237], ["C", 0.6667, 0.1667, 0.237], ["C", 0.8333, 0.5, 0.237], ["C", 0.0, 0.8333, 0.237], ["C", 0.0, 0.3333, 0.237], ["H", 0.1667, 0.6667, 0.2607], ["H", 0.3333, 0.0, 0.2607], ["H", 0.1667, 0.1667, 0.2607], ["H", 0.3333, 0.5, 0.2607], ["H", 0.5, 0.8333, 0.2607], ["H", 0.5, 0.3333, 0.2607], ["H", 0.6667, 0.6667, 0.2607], ["H", 0.8333, 0.0, 0.2607], ["H", 0.6667, 0.1667, 0.2607], ["H", 0.8333, 0.5, 0.2607], ["H", 0.0, 0.8333, 0.2607], ["H", 0.0, 0.3333, 0.2607], ["O", 0.8635, 0.162, 0.6422], ["N", 0.644, 0.9109, 0.7182], ["O", 0.9614, 0.5536, 0.7459], ["O", 0.037, 0.5247, 0.6437], ["O", 0.7879, 0.6693, 0.7879], ["N", 0.4755, 0.2209, 0.9105], ["Ta", 0.5666, 0.9105, 0.6826], ["Si", 0.9893, 0.3354, 0.9511], ["O", 0.269, 0.0276, 0.691], ["Si", 0.9943, 0.8404, 0.654], ["O", 0.7446, 0.3059, 0.7239], ["N", 0.9929, 0.0232, 0.9576], ["Si", 0.1725, 0.173, 0.9435], ["O", 0.5991, 0.7311, 0.7648], ["N", 0.3272, 0.6687, 0.9617], ["N", 0.7801, 0.0259, 0.7759], ["O", 0.8737, 0.0165, 0.831], ["Si", 0.8302, 0.191, 0.8973], ["O", 0.1643, 0.4328, 0.8177], ["Ta", 0.6192, 0.5422, 0.688], ["O", 0.3362, 0.1581, 0.6413], ["O", 0.2985, 0.4513, 0.7651], ["O", 0.3433, 0.322, 0.8123], ["Si", 0.1919, 0.681, 0.9495], ["O", 0.9302, 0.3331, 0.9181], ["Si", 0.1097, 0.6947, 0.8835], ["O", 0.1668, 0.8136, 0.9635], ["O", 0.8594, 0.4535, 0.8418], ["O", 0.6465, 0.857, 0.6469], ["O", 0.8045, 0.8034, 0.9149], ["Si", 0.9465, 0.1492, 0.7622], ["O", 0.284, 0.3088, 0.9203], ["O", 0.9542, 0.3267, 0.6845], ["O", 0.2496, 0.2278, 0.7283], ["O", 0.4245, 0.3897, 0.8704], ["O", 0.7828, 0.6848, 0.856], ["O", 0.4956, 0.1672, 0.7859], ["O", 0.4812, 0.3705, 0.7022], ["O", 0.0922, 0.9559, 0.8206], ["O", 0.0853, 0.2015, 0.7846], ["Ta", 0.8152, 0.5899, 0.8243], ["Si", 0.6315, 0.8964, 0.7557], ["O", 0.5078, 0.5036, 0.9665], ["O", 0.656, 0.3644, 0.9634], ["O", 0.4137, 0.9758, 0.8962], ["Ta", 0.3538, 0.0376, 0.9307], ["O", 0.8564, 0.6917, 0.6416], ["Si", 0.6751, 0.6317, 0.7606], ["O", 0.0535, 0.1373, 0.6833], ["O", 0.9514, 0.3009, 0.7531], ["O", 0.6808, 0.1764, 0.883], ["O", 0.471, 0.0226, 0.9626], ["O", 0.6904, 0.3246, 0.6434], ["Si", 0.8771, 0.7761, 0.8859], ["Si", 0.2241, 0.3538, 0.7954], ["O", 0.1485, 0.332, 0.6431], ["O", 0.1917, 0.7141, 0.9149], ["Ta", 0.1958, 0.6067, 0.6761], ["Si", 0.5944, 0.3436, 0.7861], ["O", 0.3206, 0.652, 0.6419], ["Si", 0.4778, 0.0078, 0.7956], ["O", 0.3629, 0.784, 0.6895], ["O", 0.8728, 0.2464, 0.8138], ["O", 0.1858, 0.8275, 0.8599], ["O", 0.3053, 0.1661, 0.9652], ["O", 0.6063, 0.0256, 0.8194], ["O", 0.5435, 0.5219, 0.6468], ["Si", 0.6458, 0.505, 0.9508], ["O", 0.9585, 0.6859, 0.8937], ["Ta", 0.9539, 0.6966, 0.7221], ["O", 0.7586, 0.3754, 0.7789], ["O", 0.0753, 0.8773, 0.7392], ["O", 0.2244, 0.4741, 0.7015], ["N", 0.1574, 0.8578, 0.6429], ["O", 0.9848, 0.9752, 0.6392], ["O", 0.431, 0.1661, 0.8519], ["N", 0.7537, 0.6522, 0.7266], ["O", 0.6988, 0.8631, 0.9619], ["Si", 0.5109, 0.1392, 0.8814], ["O", 0.7986, 0.6428, 0.9628], ["O", 0.1037, 0.5548, 0.8684], ["O", 0.0272, 0.5074, 0.9632], ["O", 0.0749, 0.6614, 0.6945], ["O", 0.5963, 0.4969, 0.9166], ["Ta", 0.7688, 0.3132, 0.682], ["O", 0.98, 0.9369, 0.8737], ["Si", 0.8306, 0.9366, 0.9373], ["Ta", 0.9984, 0.3922, 0.842], ["O", 0.5018, 0.6093, 0.7077], ["O", 0.8394, 0.2114, 0.9665], ["O", 0.4426, 0.9834, 0.6435], ["O", 0.1845, 0.0413, 0.9215], ["O", 0.7802, 0.5023, 0.6863], ["Si", 0.3077, 0.0086, 0.6577], ["O", 0.9699, 0.0615, 0.736], ["O", 0.5581, 0.4484, 0.7635], ["O", 0.6328, 0.1136, 0.6819], ["O", 0.9424, 0.2405, 0.8693], ["N", 0.129, 0.3089, 0.9613], ["Si", 0.8563, 0.3807, 0.7511], ["O", 0.9732, 0.8492, 0.6888], ["O", 0.6235, 0.4249, 0.8179], ["O", 0.4985, 0.9219, 0.7677], ["O", 0.8118, 0.0495, 0.9146], ["Si", 0.1584, 0.8478, 0.825], ["Ta", 0.111, 0.0446, 0.7133], ["Si", 0.344, 0.2614, 0.8461], ["O", 0.1688, 0.1786, 0.8523], ["Si", 0.7773, 0.0723, 0.8121], ["O", 0.3128, 0.9102, 0.8079], ["Ta", 0.3469, 0.4333, 0.7253], ["Si", 0.0241, 0.026, 0.8432], ["O", 0.0239, 0.6924, 0.8144], ["Si", 0.4398, 0.3597, 0.9053], ["Si", 0.0072, 0.2327, 0.6642]]}, "structure_after_r2scan": {"lattice_angstrom": [[9.228, 5.328, 0.0], [-9.228, 5.328, 0.0], [0.0, 0.0, 45.15]], "sites_fractional": [["Si", 0.9944, 0.494, 0.6075], ["Si", 0.1664, 0.8335, 0.6047], ["Si", 0.9982, 0.9955, 0.6037], ["Si", 0.1699, 0.3332, 0.606], ["Si", 0.328, 0.6599, 0.6073], ["Si", 0.335, 0.1661, 0.6057], ["Si", 0.51, 0.5024, 0.6104], ["Si", 0.666, 0.8367, 0.6095], ["Si", 0.4931, 0.9957, 0.6078], ["Si", 0.6688, 0.3318, 0.6087], ["Si", 0.8347, 0.6671, 0.605], ["Si", 0.845, 0.1658, 0.6071], ["C", 0.1637, 0.6629, 0.5936], ["C", 0.3344, 0.9998, 0.5914], ["C", 0.1672, 0.1653, 0.5926], ["C", 0.3395, 0.4992, 0.5944], ["C", 0.4967, 0.8304, 0.5948], ["C", 0.5032, 0.3343, 0.5943], ["C", 0.6678, 0.6703, 0.5944], ["C", 0.8313, 0.997, 0.5925], ["C", 0.6692, 0.1626, 0.596], ["C", 0.8311, 0.498, 0.5929], ["C", 0.0001, 0.8306, 0.5904], ["C", 0.0034, 0.3338, 0.5922], ["Si", 0.1657, 0.6655, 0.5514], ["Si", 0.3337, 0.9999, 0.5505], ["Si", 0.1669, 0.1666, 0.5509], ["Si", 0.3352, 0.4999, 0.5519], ["Si", 0.4994, 0.8328, 0.552], ["Si", 0.5011, 0.3343, 0.5519], ["Si", 0.6662, 0.6675, 0.5519], ["Si", 0.8321, 0.999, 0.551], ["Si", 0.6671, 0.1657, 0.5523], ["Si", 0.8327, 0.4994, 0.5513], ["Si", 0.9999, 0.8325, 0.5499], ["Si", 0.0004, 0.3334, 0.551], ["C", 0.1667, 0.5, 0.5374], ["C", 0.3333, 0.8333, 0.5374], ["C", 0.1667, 1.0, 0.5374], ["C", 0.3333, 0.3333, 0.5374], ["C", 0.5, 0.6667, 0.5374], ["C", 0.5, 0.1667, 0.5374], ["C", 0.6667, 0.5, 0.5374], ["C", 0.8333, 0.8333, 0.5374], ["C", 0.6667, 1.0, 0.5374], ["C", 0.8333, 0.3333, 0.5374], ["C", 0.0, 0.6667, 0.5374], ["C", 0.0, 0.1667, 0.5374], ["Si", 0.1667, 0.5, 0.4954], ["Si", 0.3333, 0.8333, 0.4954], ["Si", 0.1667, 1.0, 0.4954], ["Si", 0.3333, 0.3333, 0.4954], ["Si", 0.5, 0.6667, 0.4954], ["Si", 0.5, 0.1667, 0.4954], ["Si", 0.6667, 0.5, 0.4954], ["Si", 0.8333, 0.8333, 0.4954], ["Si", 0.6667, 1.0, 0.4954], ["Si", 0.8333, 0.3333, 0.4954], ["Si", 0.0, 0.6667, 0.4954], ["Si", 0.0, 0.1667, 0.4954], ["C", 0.1667, 0.6667, 0.4815], ["C", 0.3333, 0.0, 0.4815], ["C", 0.1667, 0.1667, 0.4815], ["C", 0.3333, 0.5, 0.4815], ["C", 0.5, 0.8333, 0.4815], ["C", 0.5, 0.3333, 0.4815], ["C", 0.6667, 0.6667, 0.4815], ["C", 0.8333, 0.0, 0.4815], ["C", 0.6667, 0.1667, 0.4815], ["C", 0.8333, 0.5, 0.4815], ["C", 0.0, 0.8333, 0.4815], ["C", 0.0, 0.3333, 0.4815], ["Si", 0.1667, 0.6667, 0.4397], ["Si", 0.3333, 0.0, 0.4397], ["Si", 0.1667, 0.1667, 0.4397], ["Si", 0.3333, 0.5, 0.4397], ["Si", 0.5, 0.8333, 0.4397], ["Si", 0.5, 0.3333, 0.4397], ["Si", 0.6667, 0.6667, 0.4397], ["Si", 0.8333, 0.0, 0.4397], ["Si", 0.6667, 0.1667, 0.4397], ["Si", 0.8333, 0.5, 0.4397], ["Si", 0.0, 0.8333, 0.4397], ["Si", 0.0, 0.3333, 0.4397], ["C", 1.0, 0.5, 0.4258], ["C", 0.1667, 0.8333, 0.4258], ["C", 0.0, 0.0, 0.4258], ["C", 0.1667, 0.3333, 0.4258], ["C", 0.3333, 0.6667, 0.4258], ["C", 0.3333, 0.1667, 0.4258], ["C", 0.5, 0.5, 0.4258], ["C", 0.6667, 0.8333, 0.4258], ["C", 0.5, 1.0, 0.4258], ["C", 0.6667, 0.3333, 0.4258], ["C", 0.8333, 0.6667, 0.4258], ["C", 0.8333, 0.1667, 0.4258], ["Si", 1.0, 0.5, 0.3839], ["Si", 0.1667, 0.8333, 0.3839], ["Si", 0.0, 0.0, 0.3839], ["Si", 0.1667, 0.3333, 0.3839], ["Si", 0.3333, 0.6667, 0.3839], ["Si", 0.3333, 0.1667, 0.3839], ["Si", 0.5, 0.5, 0.3839], ["Si", 0.6667, 0.8333, 0.3839], ["Si", 0.5, 1.0, 0.3839], ["Si", 0.6667, 0.3333, 0.3839], ["Si", 0.8333, 0.6667, 0.3839], ["Si", 0.8333, 0.1667, 0.3839], ["C", 0.1667, 0.6667, 0.3699], ["C", 0.3333, 0.0, 0.3699], ["C", 0.1667, 0.1667, 0.3699], ["C", 0.3333, 0.5, 0.3699], ["C", 0.5, 0.8333, 0.3699], ["C", 0.5, 0.3333, 0.3699], ["C", 0.6667, 0.6667, 0.3699], ["C", 0.8333, 0.0, 0.3699], ["C", 0.6667, 0.1667, 0.3699], ["C", 0.8333, 0.5, 0.3699], ["C", 0.0, 0.8333, 0.3699], ["C", 0.0, 0.3333, 0.3699], ["H", 0.1667, 0.6667, 0.3462], ["H", 0.3333, 0.0, 0.3462], ["H", 0.1667, 0.1667, 0.3462], ["H", 0.3333, 0.5, 0.3462], ["H", 0.5, 0.8333, 0.3462], ["H", 0.5, 0.3333, 0.3462], ["H", 0.6667, 0.6667, 0.3462], ["H", 0.8333, 0.0, 0.3462], ["H", 0.6667, 0.1667, 0.3462], ["H", 0.8333, 0.5, 0.3462], ["H", 0.0, 0.8333, 0.3462], ["H", 0.0, 0.3333, 0.3462], ["Si", 0.0035, 0.503, 0.0024], ["Si", 0.1647, 0.8303, 0.0005], ["Si", 0.9967, 0.0042, 0.9968], ["Si", 0.1637, 0.3315, 0.9994], ["Si", 0.3365, 0.6672, 0.9987], ["Si", 0.3289, 0.167, 0.0021], ["Si", 0.4972, 0.5011, 0.0023], ["Si", 0.6716, 0.839, 0.998], ["Si", 0.4942, 0.0019, 0.9987], ["Si", 0.6631, 0.3353, 0.9999], ["Si", 0.8278, 0.6643, 0.9994], ["Si", 0.8314, 0.1724, 0.0019], ["C", 0.1676, 0.668, 0.015], ["C", 0.3288, 0.999, 0.0141], ["C", 0.1624, 0.1657, 0.014], ["C", 0.3304, 0.4987, 0.014], ["C", 0.5031, 0.8376, 0.012], ["C", 0.4974, 0.3326, 0.0149], ["C", 0.6664, 0.6706, 0.0141], ["C", 0.8337, 0.0045, 0.0133], ["C", 0.6616, 0.1677, 0.0133], ["C", 0.8338, 0.5007, 0.0135], ["C", 0.9966, 0.8341, 0.0113], ["C", 0.0008, 0.3366, 0.0152], ["Si", 0.1669, 0.6668, 0.0561], ["Si", 0.3324, 0.9993, 0.0558], ["Si", 0.1652, 0.1662, 0.0557], ["Si", 0.3324, 0.4995, 0.0556], ["Si", 0.5012, 0.8343, 0.0547], ["Si", 0.4994, 0.3327, 0.0562], ["Si", 0.6668, 0.6682, 0.0557], ["Si", 0.8335, 0.0004, 0.0553], ["Si", 0.665, 0.1664, 0.0555], ["Si", 0.8335, 0.5001, 0.0557], ["Si", 0.9991, 0.8336, 0.0548], ["Si", 0.0009, 0.3342, 0.0564], ["C", 0.1667, 0.5, 0.0696], ["C", 0.3333, 0.8333, 0.0696], ["C", 0.1667, 1.0, 0.0696], ["C", 0.3333, 0.3333, 0.0696], ["C", 0.5, 0.6667, 0.0696], ["C", 0.5, 0.1667, 0.0696], ["C", 0.6667, 0.5, 0.0696], ["C", 0.8333, 0.8333, 0.0696], ["C", 0.6667, 1.0, 0.0696], ["C", 0.8333, 0.3333, 0.0696], ["C", 0.0, 0.6667, 0.0696], ["C", 0.0, 0.1667, 0.0696], ["Si", 0.1667, 0.5, 0.1115], ["Si", 0.3333, 0.8333, 0.1115], ["Si", 0.1667, 1.0, 0.1115], ["Si", 0.3333, 0.3333, 0.1115], ["Si", 0.5, 0.6667, 0.1115], ["Si", 0.5, 0.1667, 0.1115], ["Si", 0.6667, 0.5, 0.1115], ["Si", 0.8333, 0.8333, 0.1115], ["Si", 0.6667, 1.0, 0.1115], ["Si", 0.8333, 0.3333, 0.1115], ["Si", 0.0, 0.6667, 0.1115], ["Si", 0.0, 0.1667, 0.1115], ["C", 0.1667, 0.6667, 0.1255], ["C", 0.3333, 0.0, 0.1255], ["C", 0.1667, 0.1667, 0.1255], ["C", 0.3333, 0.5, 0.1255], ["C", 0.5, 0.8333, 0.1255], ["C", 0.5, 0.3333, 0.1255], ["C", 0.6667, 0.6667, 0.1255], ["C", 0.8333, 0.0, 0.1255], ["C", 0.6667, 0.1667, 0.1255], ["C", 0.8333, 0.5, 0.1255], ["C", 0.0, 0.8333, 0.1255], ["C", 0.0, 0.3333, 0.1255], ["Si", 0.1667, 0.6667, 0.1673], ["Si", 0.3333, 0.0, 0.1673], ["Si", 0.1667, 0.1667, 0.1673], ["Si", 0.3333, 0.5, 0.1673], ["Si", 0.5, 0.8333, 0.1673], ["Si", 0.5, 0.3333, 0.1673], ["Si", 0.6667, 0.6667, 0.1673], ["Si", 0.8333, 0.0, 0.1673], ["Si", 0.6667, 0.1667, 0.1673], ["Si", 0.8333, 0.5, 0.1673], ["Si", 0.0, 0.8333, 0.1673], ["Si", 0.0, 0.3333, 0.1673], ["C", 1.0, 0.5, 0.1811], ["C", 0.1667, 0.8333, 0.1811], ["C", 0.0, 0.0, 0.1811], ["C", 0.1667, 0.3333, 0.1811], ["C", 0.3333, 0.6667, 0.1811], ["C", 0.3333, 0.1667, 0.1811], ["C", 0.5, 0.5, 0.1811], ["C", 0.6667, 0.8333, 0.1811], ["C", 0.5, 1.0, 0.1811], ["C", 0.6667, 0.3333, 0.1811], ["C", 0.8333, 0.6667, 0.1811], ["C", 0.8333, 0.1667, 0.1811], ["Si", 1.0, 0.5, 0.2231], ["Si", 0.1667, 0.8333, 0.2231], ["Si", 0.0, 0.0, 0.2231], ["Si", 0.1667, 0.3333, 0.2231], ["Si", 0.3333, 0.6667, 0.2231], ["Si", 0.3333, 0.1667, 0.2231], ["Si", 0.5, 0.5, 0.2231], ["Si", 0.6667, 0.8333, 0.2231], ["Si", 0.5, 1.0, 0.2231], ["Si", 0.6667, 0.3333, 0.2231], ["Si", 0.8333, 0.6667, 0.2231], ["Si", 0.8333, 0.1667, 0.2231], ["C", 0.1667, 0.6667, 0.237], ["C", 0.3333, 0.0, 0.237], ["C", 0.1667, 0.1667, 0.237], ["C", 0.3333, 0.5, 0.237], ["C", 0.5, 0.8333, 0.237], ["C", 0.5, 0.3333, 0.237], ["C", 0.6667, 0.6667, 0.237], ["C", 0.8333, 0.0, 0.237], ["C", 0.6667, 0.1667, 0.237], ["C", 0.8333, 0.5, 0.237], ["C", 0.0, 0.8333, 0.237], ["C", 0.0, 0.3333, 0.237], ["H", 0.1667, 0.6667, 0.2607], ["H", 0.3333, 0.0, 0.2607], ["H", 0.1667, 0.1667, 0.2607], ["H", 0.3333, 0.5, 0.2607], ["H", 0.5, 0.8333, 0.2607], ["H", 0.5, 0.3333, 0.2607], ["H", 0.6667, 0.6667, 0.2607], ["H", 0.8333, 0.0, 0.2607], ["H", 0.6667, 0.1667, 0.2607], ["H", 0.8333, 0.5, 0.2607], ["H", 0.0, 0.8333, 0.2607], ["H", 0.0, 0.3333, 0.2607], ["O", 0.8882, 0.1682, 0.6429], ["N", 0.6809, 0.9205, 0.7168], ["O", 0.9892, 0.5474, 0.7449], ["O", 0.9723, 0.4688, 0.6428], ["O", 0.801, 0.6575, 0.7878], ["N", 0.4792, 0.2106, 0.9108], ["Ta", 0.6069, 0.9304, 0.6815], ["Si", 0.9929, 0.329, 0.9509], ["O", 0.29, 0.0167, 0.6915], ["Si", 0.9984, 0.8387, 0.6533], ["O", 0.7877, 0.3157, 0.7167], ["N", 0.9974, 0.018, 0.9577], ["Si", 0.1765, 0.1658, 0.9436], ["O", 0.6206, 0.7241, 0.7624], ["N", 0.3309, 0.6647, 0.9622], ["N", 0.7997, 0.0157, 0.7753], ["O", 0.8877, 0.0018, 0.8307], ["Si", 0.8376, 0.1801, 0.8972], ["O", 0.18, 0.4186, 0.8185], ["Ta", 0.6423, 0.5282, 0.6855], ["O", 0.3397, 0.1522, 0.6416], ["O", 0.3218, 0.4377, 0.7667], ["O", 0.3571, 0.306, 0.8129], ["Si", 0.1951, 0.6741, 0.9498], ["O", 0.9355, 0.3236, 0.9178], ["Si", 0.1183, 0.6797, 0.8832], ["O", 0.1693, 0.8073, 0.9636], ["O", 0.8747, 0.4413, 0.8409], ["O", 0.6594, 0.8548, 0.6462], ["O", 0.8162, 0.7947, 0.9144], ["Si", 0.9659, 0.1391, 0.7615], ["O", 0.2886, 0.3012, 0.9204], ["O", 0.0028, 0.3356, 0.6853], ["O", 0.2798, 0.213, 0.73], ["O", 0.4319, 0.3775, 0.8703], ["O", 0.7881, 0.6664, 0.8559], ["O", 0.5096, 0.1513, 0.785], ["O", 0.5163, 0.3563, 0.7016], ["O", 0.1116, 0.9453, 0.8203], ["O", 0.1002, 0.1893, 0.7851], ["Ta", 0.8285, 0.5773, 0.8239], ["Si", 0.6551, 0.891, 0.754], ["O", 0.5102, 0.4998, 0.9665], ["O", 0.6568, 0.3592, 0.9638], ["O", 0.4217, 0.967, 0.8973], ["Ta", 0.3547, 0.0258, 0.9309], ["O", 0.8563, 0.6911, 0.6414], ["Si", 0.6973, 0.625, 0.7593], ["O", 0.0847, 0.1349, 0.6833], ["O", 0.97, 0.2889, 0.752], ["O", 0.6883, 0.1665, 0.8835], ["O", 0.4738, 0.0175, 0.963], ["O", 0.6801, 0.3337, 0.6448], ["Si", 0.8846, 0.7608, 0.8854], ["Si", 0.2399, 0.3401, 0.796], ["O", 0.1709, 0.3297, 0.6423], ["O", 0.1981, 0.7075, 0.9151], ["Ta", 0.2505, 0.6095, 0.6835], ["Si", 0.6123, 0.3273, 0.7832], ["O", 0.3051, 0.6372, 0.6434], ["Si", 0.4934, 0.9919, 0.7942], ["O", 0.4068, 0.7858, 0.6932], ["O", 0.8863, 0.2326, 0.8139], ["O", 0.1982, 0.8107, 0.8593], ["O", 0.3078, 0.1596, 0.9654], ["O", 0.6205, 0.0089, 0.8182], ["O", 0.5448, 0.5158, 0.6465], ["Si", 0.6474, 0.4994, 0.951], ["O", 0.9657, 0.6697, 0.893], ["Ta", 0.9737, 0.6821, 0.7196], ["O", 0.7691, 0.3541, 0.7728], ["O", 0.0955, 0.8627, 0.7376], ["O", 0.2645, 0.4656, 0.7072], ["N", 0.1605, 0.8571, 0.6425], ["O", 0.9845, 0.9721, 0.6394], ["O", 0.442, 0.1537, 0.8524], ["N", 0.7768, 0.637, 0.7263], ["O", 0.7052, 0.855, 0.9619], ["Si", 0.5189, 0.1295, 0.8824], ["O", 0.7992, 0.6375, 0.9631], ["O", 0.1122, 0.5369, 0.8697], ["O", 0.0307, 0.5029, 0.963], ["O", 0.1107, 0.6515, 0.693], ["O", 0.5993, 0.4881, 0.9167], ["Ta", 0.8232, 0.3391, 0.6745], ["O", 0.9923, 0.9186, 0.8727], ["Si", 0.8372, 0.926, 0.9372], ["Ta", 0.0118, 0.3772, 0.842], ["O", 0.5336, 0.5936, 0.7075], ["O", 0.8419, 0.2096, 0.9665], ["O", 0.4501, 0.9778, 0.6446], ["O", 0.1879, 0.0334, 0.9218], ["O", 0.8285, 0.5234, 0.6852], ["Si", 0.3149, 0.003, 0.6572], ["O", 0.9932, 0.0502, 0.7362], ["O", 0.5718, 0.4377, 0.7617], ["O", 0.6814, 0.1296, 0.6771], ["O", 0.9507, 0.2251, 0.8696], ["N", 0.1312, 0.3021, 0.9615], ["Si", 0.8805, 0.3722, 0.7465], ["O", 0.9897, 0.8437, 0.6886], ["O", 0.6443, 0.4079, 0.815], ["O", 0.5176, 0.9099, 0.766], ["O", 0.8179, 0.0387, 0.9147], ["Si", 0.1741, 0.834, 0.8243], ["Ta", 0.1335, 0.0343, 0.7133], ["Si", 0.354, 0.2467, 0.8465], ["O", 0.1789, 0.1636, 0.8528], ["Si", 0.7925, 0.0584, 0.8113], ["O", 0.3287, 0.8937, 0.8072], ["Ta", 0.3889, 0.4173, 0.7287], ["Si", 0.0378, 0.011, 0.8426], ["O", 0.0367, 0.6797, 0.814], ["Si", 0.4441, 0.3496, 0.9054], ["Si", 0.0368, 0.2318, 0.6645]]}, "definitions": "The barrier for holes is the channel's valence edge less the insulator's, and that for electrons is the insulator's conduction edge less the channel's. By our own rule, the glass's valence edge passes over one filled level for every 20 anions, which in oxides usually puts it 0.2 to 0.7 eV under the highest, and with nitrogen can put it further. Its conduction edge passes over up to as many empty levels that are spread over fewer than ten atoms.", "run_times": ["r²SCAN and HSE06 on the channel's crystal (8 atoms): 8 s on 16 vCPUs (Intel Xeon).", "melt, quench and vibrations of the glass with PET-MAD, 6 runs (110 atoms): 2,217 to 2,674 s each on 4 vCPUs (AMD EPYC).", "r²SCAN relaxation of the glass in the DFT code, 6 runs (110 atoms): 264 to 508 s each on 16 vCPUs (AMD EPYC, Intel Xeon).", "levels of the glass in the DFT code, once with HSE06 and twice with dielectric-dependent PBE0, 6 runs (110 atoms): 208 to 388 s each on 16 vCPUs (AMD EPYC, Intel Xeon).", "melt and quench of the insulator on the channel with PET-MAD, 10 runs (283 atoms): 765 to 2,012 s each on 16 vCPUs (AMD EPYC, Intel Xeon).", "r²SCAN relaxation of the stack in the DFT code, 10 runs (379 atoms): 174 to 486 s each on 16 vCPUs (AMD EPYC, Intel Xeon)."]}